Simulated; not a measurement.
{"formula": "K2AuTeO6", "space_group": "C2/m", "property": "band gap", "method": {"name": "HSE06, without phonons or spin–orbit coupling", "program": "dft", "known_error": "In our tests HSE06 and r²SCAN disagreed on which magnets are half-metals, as on Co₂MnSi and Co₂FeSi, and we have no test of one spin's gap against measurement."}, "notes": ["HSE06 exaggerates a metal's splitting of the spins, and can make a half-metal of one that really has no such gap, or no moments.", "The calculation keeps the crystal's symmetry, so it could miss a gap that needs orbitals or charges to order, or atoms to pair.", "The remaining notes are on the crystal's structure and ground state.", "Without a U, r²SCAN can turn an insulating oxide or halide with moments into a metal.", "r²SCAN can give a metal moments that are too large, or that the real one lacks, and can choose the wrong order."], "caution": "The crystal's structure or ground state is in some doubt; see the notes after the results.", "structure": {"cell": {"a": 12.033, "b": 5.366, "c": 4.869, "beta": 105.06}, "sites": [["K", "4i", 0.2341, 0, 0.715], ["Au", "2a", 0, 0, 0], ["Te", "2d", 0, 0.5, 0.5], ["O", "4i", 0.3551, 0, 0.2478], ["O", "8j", 0.0672, 0.2489, 0.2911]], "relaxed_in": "r²SCAN", "starting_structure": "a calculated one from the Open Quantum Materials Database"}, "values": {"band_gap_eV": 0.0, "gap_of_one_spin_eV": 3.64, "sizes_of_the_largest_moments_within_atomic_spheres_μB": {"O": 0.18, "Au": 0.11}}, "ground_state": {"method": "r²SCAN", "program": "dft", "energy_above_hull_meV_per_atom": 81, "band_gap_eV": 0.0, "band_gap_with_spin_orbit_eV": 0.0, "magnetic_order": "ferromagnetic", "kind_of_order_is_decided_in_this_method": false}, "notes_on_the_results": {"notes": ["The bands touch, cross or nearly do, so any gap is under 0.05 eV.", "The band edges aren't followed once the gap has closed, so how far the bands overlap or have crossed is unknown.", "It is a half-metal in HSE06: the majority spin has a gap of 3.64 eV, with the Fermi level about 0.6 eV above the gap's lower edge.", "In r²SCAN it is a half-metal too.", "The remaining notes are on the crystal's structure and ground state.", "The magnetic order is undecided, since the lowest states are too close to rank with confidence."]}, "run_times": {"this_property": ["HSE06 single point with band energies, 2 runs (10 atoms, 100 k-points, spin-polarised): 68 s (bands at 11 k-points) and 74 s (bands at 7 k-points) on 16 vCPUs (Intel Xeon)."]}}